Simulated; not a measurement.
{"formula": "Li2Se", "space_group": "Fm-3m", "property": "relaxed structure and ground state", "method": {"name": "r²SCAN+D3", "program": "dft", "in_general": "The crystal is relaxed with density functional theory in a plane-wave PAW code, using r²SCAN+D3, with spin. That is r²SCAN, a meta-GGA functional, with the D3(BJ) correction for dispersion forces. DFT starts from a learned potential's guess (PET-MAD or PET-OMat) where that lies near the starting structure, and from the starting structure too where the guess goes far. A few collinear magnetic orders are tried wherever a moment survives, and the relaxation keeps the starting symmetry unless such an order lowers it. All this is at 0 K, for perfectly ordered crystals, without zero-point energy, spin–orbit coupling or a Hubbard U. D3 adds an attraction between pairs of atoms, whose strength goes by their elements and their numbers of neighbours. It is used with Becke–Johnson damping and without its three-body term. D4 has one, but its pair terms differ too, since they depend on charges and have other fitted numbers. In the binding between layers, chains or molecules, that difference outweighed the triples in about half of 38 crystals that we compared. For some elements the pairs' strength can change abruptly with the number of neighbours, which put steps of up to 75 meV per atom in the energies of their measured crystals as we scaled the cells. Such steps turned up with Cr, Mn, Fe, Co, Ni, Ge, Mo, Tc, Ru, Pd, In, Sn, W, Re, Tl and Pb, though seldom with some of them."}, "values": {"volume_Å3_per_atom": 17.3, "density_g_per_cm3": 2.97, "formation_energy_eV_per_atom": -1.457, "band_gap_eV": 3.45, "least_direct_gap_eV": 4.25, "magnetic_order": "none"}, "structure": {"cell": {"a": 5.921}, "sites": [["Li", "8c", 0.25, 0.25, 0.25], ["Se", "4a", 0, 0, 0]], "relaxed_in": "r²SCAN+D3", "starting_structure": "a measured one from the Crystallography Open Database", "before_relaxation": {"space_group": "Fm-3m", "cell": {"a": 6.005}, "sites": [["Li", "8c", 0.25, 0.25, 0.25], ["Se", "4a", 0, 0, 0]]}}, "measured": ["Measured at an unlisted temperature: a = 6.005 Å (Zintl et al., Zeitschrift für Elektrochemie und angewandte physikalische Chemie 40, 588, 1934; COD 1011373). Cells that old were often given in kX units, and so may be 0.2% too short. The relaxed volume is 4.1% smaller."], "notes_on_the_results": {"notes": ["Relaxed Li₂Se: space group Fm-3m, 3 atoms in the primitive cell, 17.30 Å³ per atom, 2.97 g/cm³", "Neighbours: Li has 4 Se at 2.56 Å [LiSe₄ tetrahedron]. Se has 8 Li at 2.56 Å [SeLi₈ cube]. The shortest Li–Li distance is 2.96 Å.", "Formation energy: −1.457 eV per atom, from bcc Li (space group Im-3m) and trigonal Se (space group P3_121).", "Magnetism: no moments survive from a start with parallel spins.", "Band gap (r²SCAN+D3): 3.45 eV, indirect, from Γ to X. The least direct gap is 4.25 eV, at Γ."]}, "run_times": {"this_calculation": ["r²SCAN+D3 single point, 2 runs (3 atoms): 4 s (9×9×9 k-mesh) and 5 s (6×6×6 k-mesh, spin-polarised) on 4 vCPUs (Intel Xeon).", "r²SCAN+D3 relaxation (3 atoms, 6×6×6 k-mesh, 5 steps): 5 s on 4 vCPUs (Intel Xeon).", "r²SCAN+D3 single point with band energies, 2 runs (3 atoms, 6×6×6 k-mesh): 4 s (bands at 46 k-points) and 4 s (bands at 6 k-points) on 4 vCPUs (Intel Xeon).", "s-dftd3, D3 dispersion energies at several volumes (3 atoms): 1 s on 4 vCPUs (AMD EPYC).", "Together these used 92 vCPU-seconds."]}}